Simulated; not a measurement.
{"title": "Selective deposition: MoCl₅ [molybdenum pentachloride] on a layer of the inhibitor NMe₃ [trimethylamine] on bare Mo(110)", "layer": {"each_molecule_binds_by": "NMe₃ → C₃H₈N* + ½ H₂", "molecules_in_the_full_cell": 5, "molecules_per_nm2": 3.3, "note": "The layer is taken as given here, whether or not it would form and last at a process's temperature."}, "notation": "A star marks what is bound to the surface, and an inhibitor's group is written as its formula in square brackets.", "series": [{"series": "Selective deposition: MoCl₅ [molybdenum pentachloride] on a layer of NMe₃ [trimethylamine] on each surface", "what_changes": "the surface"}, {"series": "Selective deposition: each precursor on a layer of NMe₃ [trimethylamine] on bare Mo(110)", "what_changes": "the precursor"}, {"series": "Selective deposition: MoCl₅ [molybdenum pentachloride] on a layer of each inhibitor on bare Mo(110)", "what_changes": "the inhibitor"}], "method": {"slab": "The slab was cut from the bulk crystal, with 4 atomic layers. The lowest 2 are held at the bulk's places. Its pattern was then repeated in a wider cell. Learned potentials proposed the layer's packing. For this record DFT relaxed all but the 44 held atoms of the slab's 148 (Mo₈₈C₁₅H₄₀N₅), in a periodic cell of 12.96 by 13.34 Å at 117° (1.54 nm²) that is 25 Å high. Those atoms and that height are the full layer's.", "dft": "Plane-wave PAW DFT, with a cutoff of 510 eV (around which the plane waves fade out), a 2×2 mesh of k-points shifted from Γ by 0.5 and 0.5 of a step, Gaussian smearing of 0.2 eV and a dipole correction. Each gas is one molecule in a box, at the same cutoff. Structures were converged on r²SCAN+rVV10's own forces, to 0.05 eV/Å, or at worst 0.1, unless a doubt says otherwise, by our optimiser, in which a learned potential only chooses the next point. Each energy is then a single point with a search for lower electronic states, magnetic ones included. The values in optB88-vdW and rev-vdW-DF2 are such single points on r²SCAN+rVV10's structures, and not those methods' own minima or saddles.", "search": "The structures were proposed by the potential PET-MAD (PET-MAD-S 1.6, learned from r²SCAN without spin), with D3(BJ) added. For binding, the whole precursor was dropped on the layer from up to 32 starts, and the lowest were briefly annealed with the layer. A reaction's own start counts as bound too, unless the potential's way in to it has a hump that would hinder it. A lower start behind such a hump is noted, or listed as a reaction if it binds by over 1.8 eV. Each search's energies count from the lowest, in DFT, of a few forms of the layer alone, among them any lower one that it had itself made. These reactions were searched, unless a note says otherwise: the sort that is fastest on the clean face and up to two others, at the roomiest places that the layer leaves, and the likeliest of a few sorts of attack on the inhibitor. For each, the precursor was lowered into the layer from up to 32 starts, held with its bonds half made, and annealed. The lowest structures were climbed to saddles, or scanned along those bonds. Where the top was low, the precursor was also drawn back out by stages, to look for a higher point on its way in. DFT then converged the best path's top and its products, but didn't follow the path between them. A saddle has a negative curvature in DFT along the reacting bonds, and may have soft unstable motions besides. Where none was reached, the top is a structure that springs held, without the springs' energy, which can lie above or below the true saddle. Where the way in has a top too, the values are for the one whose free energy at 500 K is estimated to be higher, and each rate takes whichever is higher by its own method and temperature. A second learned potential also annealed some of the best structures, and its structure is used where DFT found that clearly lower. A lower pose or path, or another reaction altogether, may exist.", "states": "All of these are r²SCAN+rVV10's, unless a key names another method. An atom's number is its place in the cell, and a bonded neighbour is any atom within about 1.3 times the sum of the covalent radii, which at a saddle can be a mere contact. Energies count from the surface before the step, with any arriving gas far away. Atoms' moments are Hirshfeld's. The dipole is the whole cell's, and is positive where its positive end is on top. The room above a site is the mean distance to the inhibitors' nearest heavy atom from points 1.5, 3 and 4.5 Å above it, each counted up to 6 Å. Positions are those of the precursor and the atoms that hold it, with the vacuum along +z.", "rates": "Rates are by transition-state theory, from each named method's energies on r²SCAN+rVV10's structures, with a value for each temperature. The spread is the range of the methods' logarithms. rev-vdW-DF2 and optB88-vdW are close kin, so their agreement shows little. Gases are ideal, with their translation, rigid rotation, symmetry number and spin. Vibrations from the clean face are r²SCAN+rVV10's harmonic ones for the same sort of state without the inhibitor, so they leave out any entropy that crowding takes. Estimated vibrations come from a rule of ours, which turns a gas's rigid motions into soft vibrations and is fitted to calculated ones, so their prefactors are only typical ones. On 919 calculated states, most of them outside that fit, it misses the free energy's thermal part by 12% on average (about 13-fold in a rate at 280 °C), and by far more with bulky ligands, so it's shifted to match a like calculated state where there is one. Every site is taken to cover 0.2 nm², to match the calculated one, to ignore its neighbours and to trap each molecule that strikes it while it's empty. Desorption follows from that by detailed balance. “At once” marks a constant over kT/h, about 10¹³ s⁻¹, where this theory fails and no spread is given. A reaction's rate is how fast an unreacted site is converted for good, if that were its only reaction. A product can fall back until its by-product leaves, or until a further step uses it up, which is assumed to take a second. Only the time that a site spends unreacted is counted, so a rate can exceed that step's. The rate includes the wait for a molecule, so it can't exceed the collisions, and methods that all reach that limit may still differ on the barrier. Tunnelling, other conformers and a weakly bound molecule's free gliding are left out, so the spread isn't the whole error. These are single steps on an ideal face, and not rates of growth."}, "known_errors": ["This method's transition states missed our check against measurements: r²SCAN+rVV10 put 18 of 19, mostly of small molecules on silicon and metals, lower against the gas than experiments do, and was off by 0.38 eV on average (76% of their mean size, or 3.7 decades in a rate at 250 °C), and rev-vdW-DF2 by 0.30 eV (59%). A second check judged r²SCAN+rVV10's mean errors by pass marks that we fixed beforehand. Its measurements are mostly of small molecules, and its desorptions mostly of weakly bound ones, near 200 K. The 55 free-energy barriers to desorption from metals were 22% off, mostly too high, which passes, but is no better than guessing one value for all (rev-vdW-DF2 was 30% off, mostly too low, and misses). Without Au and Ag r²SCAN+rVV10's error is 32%, which would miss. The 31 on bare oxides and graphite were 18% off, which passes (rev-vdW-DF2 was 29% off, and misses). The 20 prefactors of desorption were 1.5 decades off, mostly too high, which only just passes, but is no better than guessing one value for all. The 16 free-energy barriers to a first reaction on metals were 26% off, mostly too low, which misses (rev-vdW-DF2 was 26% off, mostly too low, and misses). The 14 free-energy barriers to a layer's decomposition on metals were 51% off, mostly too high, which misses, and is no better than guessing one value for all (rev-vdW-DF2 was 50% off, and misses). The worst was four times too high, in a perfect layer that left its fragments no free site, and 3 more layers gave no value. The 10 chances that a precursor reacts at a collision were 4.2 decades off, too high in 8, which misses, and is no better than guessing one value for all (rev-vdW-DF2 was 4.0 decades off, too high in 8, and misses). About half of those references are our estimates from the dose that saturates a face, whereas the calculation is for its best site. The 12 chances that H₂ or CH₄ reacts at a collision with a metal were 1.6 decades off, too high in 12, which passes (rev-vdW-DF2 was 1.0 decades off, too high in 10, and passes). The 43 full layers' densities were 27% off, which misses. On metals the outcome was right for 42 of 43 molecules that react on heating, and 18 of 27 that leave whole, which misses. Another 5 of its slowest cases hadn't ended. No rate was checked for a precursor of Mo, Ru or Hf, on a native oxide, or for any precursor on a layer.", "The layer is one packing in a small periodic cell, on an ideal slab, and a missing molecule repeats in every cell. A real layer has a range of gaps, and boundaries and dirt, and can spread aside to make room. A co-reactant can also change it, as by hydrolysing a silane's remaining ligands. So these numbers don't say whether a real film grows. No barrier in a layer has been checked against a measurement.", "Forty cases on layers were searched again, from another seed and with twice the effort. In r²SCAN+rVV10, 76 bound states moved by 0.06 eV on average (5% of the binding), and three were lower by 0.2 to 0.9 eV. 126 reactions' tops moved by 0.15 eV (13% of their mean distance from the gas's level): 12 were lower by 0.2 to 1.3 eV, and 14 higher by 0.2 to 1.0. So the fastest rate at 250 °C moved over a hundredfold on 17 of 75 faces. Both searches share their potentials and their rules for sites, and can miss the same path.", "Outside the rates, energies are electronic ones, extrapolated to no smearing, with no zero-point, thermal or entropy terms and no spin–orbit coupling. They hold for this slab and coverage, and the slab's size wasn't varied for this case.", "These are calculated steps on ideal slabs, and no forecast of whether or where a film grows, even where the methods agree. A rule that we built on such steps called 22 of 50 published cases of selective deposition rightly (44%), where always saying “no selectivity” gets 25."], "on_the_full_layer": {"the_layer_alone": {"room_above_the_roomiest_site_Å": 2.3, "work_function_eV": 2.33, "dipole_e_Å": 2.15}, "binding": {"doubts": ["Some of these results are doubtful; see the notes after them."], "value": {"quantity": "adsorption energy of the whole precursor, which is negative where it binds", "eV": {"r²SCAN+rVV10": -4.48, "optB88-vdW": -3.92, "rev-vdW-DF2": -3.99}, "agreement": "The slab's 3 methods with dispersion agree on the sign, and span 0.56 eV, or 13% of r²SCAN+rVV10's value."}, "held_by": "bonding of its Mo to the face's Mo and bonding of its Cl to the face's Mo", "shortest_distances_Å": {"its Cl to the face's Mo": 2.48, "its Mo to the face's Mo": 2.65}, "height_of_its_Mo_above_the_undisturbed_layer's_highest_heavy_atom_Å": -1.2, "bader_charge_of_the_bound_molecule_e": -2.3, "notes_on_the_results": {"doubts": ["The search moved inhibitors by up to 1.9 Å across the face, and the energies include that. No barrier to those moves was calculated, so the layer may block more than this shows."]}}, "reactions": [{"sort": "scission of its Mo–Cl bond", "equation": "MoCl₅ → MoCl₄* + Cl*", "outcome": "DFT converged a saddle, which in the learned potential leads from the whole precursor to the products.", "doubts": ["Some of these results are doubtful; see the notes after them."], "values": [{"quantity": "energy of the saddle, from the layer and the gas apart", "eV": {"r²SCAN+rVV10": -4.44, "optB88-vdW": -3.89, "rev-vdW-DF2": -3.95}, "agreement": "The slab's 3 methods with dispersion agree on the sign, and span 0.55 eV, or 12% of r²SCAN+rVV10's value."}, {"quantity": "barrier, from the bound precursor to the saddle", "eV": {"r²SCAN+rVV10": 0.04, "optB88-vdW": 0.03, "rev-vdW-DF2": 0.04}, "agreement": "The slab's 3 methods with dispersion span 0.01 eV, about a value near zero."}, {"quantity": "reaction energy with all the products on the surface, from the layer and the gas apart", "eV": {"r²SCAN+rVV10": -4.67, "optB88-vdW": -4.1, "rev-vdW-DF2": -4.18}, "agreement": "The slab's 3 methods with dispersion agree on the sign, and span 0.57 eV, or 12% of r²SCAN+rVV10's value."}], "states": [{"state": "the reaction's top", "energy_eV": -4.44, "lengths_Å": {"Mo149–Cl151": 2.75, "Cl151–Mo67": 2.57}, "height_of_its_Mo_above_the_undisturbed_layer's_highest_heavy_atom_Å": -1.1, "bonded_neighbours_Å": {"Mo67": "C89 2.53, Cl151 2.57, 10 Mo at 2.70 to 3.12", "Mo149": "Cl154 2.42, Cl150 2.43, Cl153 2.46, Cl152 2.56, Cl151 2.75, Mo70 2.67, Mo73 2.75, Mo69 2.91, Mo74 3.23", "Cl151": "Mo67 2.57, Mo69 2.59, Mo149 2.75, Mo87 2.77"}, "bader_charges_e": {"Mo67": 0.25, "Mo149": 0.96, "Cl151": -0.65}, "work_function_eV": 3.61, "dipole_e_Å": 1.05}, {"state": "the products on the surface", "energy_eV": -4.67, "lengths_Å": {"Mo149–Cl151": 3.52, "Cl151–Mo67": 2.5}, "height_of_its_Mo_above_the_undisturbed_layer's_highest_heavy_atom_Å": -1.1, "bonded_neighbours_Å": {"Mo67": "Cl151 2.50, C89 2.50, 10 Mo at 2.67 to 3.16", "Mo149": "Cl154 2.43, Cl150 2.44, Cl152 2.44, Cl153 2.46, Mo70 2.61, Mo73 2.76, Mo69 3.08, Mo74 3.12", "Cl151": "Mo87 2.36, Mo67 2.50, Mo69 2.51"}, "bader_charges_e": {"Mo67": 0.27, "Mo149": 0.89, "Cl151": -0.63}, "work_function_eV": 3.39, "dipole_e_Å": 1.23}], "positions_Å": {"the reaction's top": "Mo67 6.10 6.41 12.67; Mo69 3.86 8.54 12.64; Mo72 1.50 10.89 12.58; Mo73 1.12 8.09 12.73; Mo74 0.85 5.40 12.77; Mo78 -1.52 7.58 12.58; Mo87 6.50 9.16 12.61; Mo149 2.59 7.15 14.86; Cl150 0.17 6.90 14.84; Cl151 5.26 7.78 14.68; Cl152 3.02 8.36 17.07; Cl153 2.50 5.38 16.56; Cl154 2.35 9.53 14.46"}, "notes_on_the_results": {"doubts": ["The search moved inhibitors by up to 2.0 Å across the face, and the energies include that. No barrier to those moves was calculated, so the layer may block more than this shows."]}}, {"sort": "the reaction of a pose as DFT relaxed it", "equation": "MoCl₅ → its products* (Mo–Cl parted)", "outcome": "A pose that the learned potential had reached from the gas, with springs keeping the precursor whole, reacted as DFT relaxed it. No barrier before that pose was searched for.", "values": [{"quantity": "reaction energy with all the products on the surface, from the layer and the gas apart", "eV": {"r²SCAN+rVV10": -3.67, "optB88-vdW": -3.15, "rev-vdW-DF2": -2.84}, "agreement": "The slab's 3 methods with dispersion agree on the sign, and span 0.83 eV, or 23% of r²SCAN+rVV10's value."}], "states": [{"state": "the products on the surface", "energy_eV": -3.67, "height_of_its_Mo_above_the_undisturbed_layer's_highest_heavy_atom_Å": 1.3, "bonded_neighbours_Å": {"Mo149": "Cl151 2.31, Cl154 2.31, Cl153 2.40, Cl150 2.40, Cl152 2.74"}, "bader_charges_e": {"Mo149": 1.62}, "moments_muB": {"cell": 2.93, "Mo149": 2.4}, "work_function_eV": 4.57, "dipole_e_Å": 0.23}]}], "not_searched": ["No further reaction was searched, since in the learned potential the precursor reacts freely with the face itself."], "note_on_the_rates": "The bound precursor hardly leaves at these temperatures, so its metal is taken up however slowly it then reacts.", "rates": {"celsius": [250, 400, 550], "gas_pressure_Pa": 10, "log10_collisions_with_a_site_per_second": [4.1, 4.1, 4.0], "the_whole_molecule": {"vibrations": "estimated", "entropy_of_adsorption_J_per_mol_K_at_400_C_and_1_bar": -195, "desorption": {"log10_prefactor_per_second_at_400_C": 18.1, "arrhenius_activation_energy_eV_at_400_C": {"r²SCAN+rVV10": 4.34, "rev-vdW-DF2": 3.86, "optB88-vdW": 3.78}, "log10_rate_constant_per_second": {"r²SCAN+rVV10": [-23.8, -14.4, -8.5], "rev-vdW-DF2": [-19.1, -10.8, -5.6], "optB88-vdW": [-18.4, -10.3, -5.1], "spread": [5.4, 4.1, 3.4]}}, "log10_share_of_sites_taken_if_it_did_not_react": {"r²SCAN+rVV10": [0.0, 0.0, 0.0], "rev-vdW-DF2": [0.0, 0.0, 0.0], "optB88-vdW": [0.0, 0.0, 0.0], "spread": [0.0, 0.0, 0.0]}}, "reactions": [{"equation": "MoCl₅ → MoCl₄* + Cl*", "note": "By r²SCAN+rVV10 at 250 °C its product mostly falls back, so its rate rests on the assumed further step, and would be higher if that is quicker.", "vibrations": "from the clean face and estimated", "over_its_transition_state_from_the_bound_molecule": {"log10_prefactor_per_second_at_400_C": 13.2, "arrhenius_activation_energy_eV_at_400_C": {"r²SCAN+rVV10": 0.09, "rev-vdW-DF2": 0.1, "optB88-vdW": 0.09}, "log10_rate_constant_per_second": {"r²SCAN+rVV10": [12.3, 12.5, 12.6], "rev-vdW-DF2": [12.3, 12.5, 12.6], "optB88-vdW": [12.3, 12.5, 12.6], "spread": [0.0, 0.0, 0.0]}}, "log10_reverse_rate_constant_per_second": {"r²SCAN+rVV10": [10.5, 11.1, 11.5], "rev-vdW-DF2": [10.4, 11.0, 11.4], "optB88-vdW": [10.6, 11.1, 11.5], "spread": [0.2, 0.1, 0.1]}, "log10_rate_of_first_reaching_its_product_per_site_per_second": {"r²SCAN+rVV10": [4.1, 4.1, 4.0], "rev-vdW-DF2": [4.1, 4.1, 4.0], "optB88-vdW": [4.1, 4.1, 4.0], "spread": [0.0, 0.0, 0.0]}, "log10_rate_per_site_per_second_if_it_were_the_only_reaction": {"r²SCAN+rVV10": [1.8, 1.4, 1.2], "rev-vdW-DF2": [1.8, 1.4, 1.2], "optB88-vdW": [1.8, 1.4, 1.1], "spread": [0.0, 0.0, 0.1]}}, {"equation": "MoCl₅ → its products* (Mo–Cl parted)", "note": "No barrier was found on the path to its product. By r²SCAN+rVV10 at 250 °C its product mostly falls back, so its rate rests on the assumed further step, and would be higher if that is quicker.", "vibrations": "estimated", "log10_rate_per_site_per_second_if_it_were_the_only_reaction": {"r²SCAN+rVV10": [-7.8, -6.0, -4.9], "rev-vdW-DF2": [-11.1, -8.6, -7.1], "optB88-vdW": [-7.4, -5.8, -4.7], "spread": [3.7, 2.8, 2.4]}}]}}, "on_the_layer_with_one_molecule_missing": {"the_layer_alone": {"room_above_the_roomiest_site_Å": 3.4, "work_function_eV": 2.58, "dipole_e_Å": 1.93}, "binding": {"value": {"quantity": "adsorption energy of the whole precursor, which is negative where it binds", "eV": {"r²SCAN+rVV10": -5.85, "optB88-vdW": -5.35, "rev-vdW-DF2": -5.29}, "agreement": "The slab's 3 methods with dispersion agree on the sign, and span 0.56 eV, or 10% of r²SCAN+rVV10's value."}, "held_by": "bonding of its Mo to the face's Mo and bonding of its Cl to the face's Mo", "shortest_distances_Å": {"its Cl to the face's Mo": 2.48, "its Mo to the face's Mo": 2.54}, "height_of_its_Mo_above_the_undisturbed_layer's_highest_heavy_atom_Å": -1.1, "bader_charge_of_the_bound_molecule_e": -2.09}, "reactions": [{"sort": "scission of its Mo–Cl bond", "equation": "MoCl₅ → MoCl₄* + Cl*, where the product has changes beyond this equation (1 more Cl parted from the Mo)"}], "not_searched": ["No further reaction was searched, since in the learned potential the precursor reacts freely with the face itself."], "note_on_the_rates": "The bound precursor hardly leaves at these temperatures, so its metal is taken up however slowly it then reacts.", "rates": {"celsius": [250, 400, 550], "gas_pressure_Pa": 10, "log10_collisions_with_a_site_per_second": [4.1, 4.1, 4.0], "the_whole_molecule": {"vibrations": "estimated", "entropy_of_adsorption_J_per_mol_K_at_400_C_and_1_bar": -195, "desorption": {"log10_prefactor_per_second_at_400_C": 18.1, "arrhenius_activation_energy_eV_at_400_C": {"r²SCAN+rVV10": 5.71, "rev-vdW-DF2": 5.15, "optB88-vdW": 5.22}, "log10_rate_constant_per_second": {"r²SCAN+rVV10": [-37.0, -24.7, -16.9], "rev-vdW-DF2": [-31.6, -20.5, -13.5], "optB88-vdW": [-32.2, -21.0, -13.9], "spread": [5.4, 4.2, 3.4]}}, "log10_share_of_sites_taken_if_it_did_not_react": {"r²SCAN+rVV10": [0.0, 0.0, 0.0], "rev-vdW-DF2": [0.0, 0.0, 0.0], "optB88-vdW": [0.0, 0.0, 0.0], "spread": [0.0, 0.0, 0.0]}}, "reactions": [{"equation": "MoCl₅ → MoCl₄* + Cl*, where the product has changes beyond this equation (1 more Cl parted from the Mo)"}]}}, "run_times": ["annealing of the layer with the learned potential PET-MAD and D3(BJ), 2 runs (136 to 148 atoms): 403 to 440 s each on 16 vCPUs (AMD EPYC).", "search for the precursor's poses on the layer with the learned potential PET-MAD and D3(BJ), 2 runs (142 to 154 atoms): 488 to 722 s each on 16 vCPUs (AMD EPYC, Intel Xeon).", "search for the precursor's reaction in the layer with the learned potential PET-MAD and D3(BJ), 2 runs (142 to 154 atoms): 2,534 to 2,895 s each on 16 vCPUs (AMD EPYC).", "r²SCAN+rVV10 relaxation of a molecule in the DFT code, with the learned potential PET-MAD choosing the steps (6 atoms): 102 s on 8 vCPUs (AMD EPYC).", "r²SCAN+rVV10 single point of a molecule in the DFT code, with a search for lower electronic states (6 atoms): 49 s on 8 vCPUs (AMD EPYC).", "r²SCAN+rVV10 relaxation, with the learned potential PET-MAD choosing the steps, 7 runs (142 to 154 atoms): 364 to 1,268 s each on 32 vCPUs (AMD EPYC, Intel Xeon).", "anneals by molecular dynamics, and relaxations with a learned potential, and not DFT, 4 runs (142 to 154 atoms): 133 to 238 s each on one shared H100.", "r²SCAN+rVV10 single point, with a search for lower electronic states, 8 runs (142 to 154 atoms): 393 to 1,022 s each on 32 vCPUs (Intel Xeon).", "r²SCAN+rVV10 relaxation, with the learned potential PET-MAD choosing the steps, 2 runs (136 to 148 atoms): 60 to 167 s each on 16 vCPUs (AMD EPYC, Intel Xeon).", "r²SCAN+rVV10 single point, with a search for lower electronic states, 2 runs (136 to 148 atoms): 970 to 2,053 s each on 16 vCPUs (AMD EPYC, Intel Xeon).", "r²SCAN+rVV10 search for a saddle in the DFT code, with the learned potential PET-MAD choosing the steps, 2 runs (142 to 154 atoms): 479 to 1,745 s each on 32 vCPUs (AMD EPYC, Intel Xeon).", "rev-vdW-DF2 single point, with a search for lower electronic states, 7 runs (136 to 154 atoms): 359 to 1,485 s each on 16 vCPUs (AMD EPYC, Intel Xeon).", "optB88-vdW single point, with a search for lower electronic states, 7 runs (136 to 154 atoms): 412 to 1,420 s each on 16 vCPUs (AMD EPYC, Intel Xeon).", "rev-vdW-DF2 single point of a molecule in the DFT code, with a search for lower electronic states (6 atoms): 35 s on 8 vCPUs (AMD EPYC).", "optB88-vdW single point of a molecule in the DFT code, with a search for lower electronic states (6 atoms): 52 s on 8 vCPUs (AMD EPYC).", "rev-vdW-DF2 single point, with a search for lower electronic states, 3 runs (142 to 154 atoms): 437 to 613 s each on 32 vCPUs (Intel Xeon).", "optB88-vdW single point, with a search for lower electronic states, 3 runs (142 to 154 atoms): 413 to 780 s each on 32 vCPUs (Intel Xeon)."]}